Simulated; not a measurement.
{"conductor": "TiN (rock salt)", "boundary": "Σ29 (423)[11-2] symmetric tilt boundary", "disorientation_deg": 46.4, "series": ["The resistance of grain boundaries in TiN (rock salt): symmetric tilt about [11-2]", "The resistance of the Σ29 (423)[11-2] symmetric tilt boundary in cubic conductors"], "method": "Landauer transmission at zero bias between two semi-infinite perfect crystals, from plane-wave PAW DFT in our DFT code, in r²SCAN, PBEsol and LAK (the meta-GGA of Lebeda, Aschebrock and Kümmel), all on one structure. The junction's potential comes from a slab of 246 atoms, with about 15 Å or more of each crystal, k-points that span 57 Å or more, Fermi–Dirac occupations at 300 K and no search for lower electronic states. Each crystal's potential comes from a bulk run of its own. The plane waves fade out smoothly around 510 eV in r²SCAN, 480 eV in PBEsol and 570 eV in LAK. The conductance per area, G, is averaged over the electrons' energies at 300 K, with the atoms at rest, and is summed over 232 inequivalent k-points in r²SCAN, which the program refined. With G₁ and G₂ the perfect crystals' ballistic conductances, the specific resistance is 1/G − (1/G₁ + 1/G₂)/2, a formula that takes the arriving electrons' directions to be randomised. 1 fΩ m² is 10⁻¹⁵ Ω m². In r²SCAN, PBEsol and LAK we left out the program's second self-consistent run, at 300 K and on refined k-points.", "structure_found_by": "The clean boundary is flat, ordered and at 0 K. 577 trials on interatomic potentials, ranked by the learned potential PET-MAD, proposed its forms, at the crystal's own composition. r²SCAN relaxed the best in a periodic bicrystal, whose boundaries are about 13 Å apart, and this is the lowest that ended soundly, or the simplest that ties with it. It was then set between two perfect crystals at r²SCAN's lattice, which were held at the offset of that bicrystal's grains, and r²SCAN relaxed the 19 Å between them again, in a slab with about 7 Å or more of each.", "tests": "On 15 ordered grain boundaries in 11 conductors, 25 Å of each crystal in the slab changed the resistance by at most 0.5%. Relaxing a region about 10 Å thicker around each of those boundaries changed its resistance by at most 2%. As a second code, SIESTA with TBtrans repeated 200 of our smaller ordered boundaries in PBEsol, on the same structures and by the same formula. Of those, 95 had a guest, and 183 were drawn at random. It gave no result on 2 more. Our DFT code's whole resistance differed from SIESTA's by a median 1.3%, and by at most 20%.", "lab_check": "We found no usable measurement of the resistance of a boundary or fault in such a compound. On elemental metals' clean boundaries this method missed its lab check, as in earlier studies, since real polycrystals resisted up to several times as much.", "doubts": ["Some of these results are doubtful; see the notes after them."], "results": {"r²SCAN": {"specific_resistance_fOhm_m2": 1.14, "conductance_per_fOhm_m2": 0.5236, "perfect_crystal's_ballistic_conductance_per_fOhm_m2": 1.3, "percent_of_channels_reflected": 59.7, "program's_estimate_of_the_k_sum's_error_in_the_conductance_percent": 0.6}, "PBEsol": {"specific_resistance_fOhm_m2": 1.12, "conductance_per_fOhm_m2": 0.5296, "perfect_crystal's_ballistic_conductance_per_fOhm_m2": 1.3, "percent_of_channels_reflected": 59.2, "program's_estimate_of_the_k_sum's_error_in_the_conductance_percent": 0.6}, "LAK": {"specific_resistance_fOhm_m2": 1.16, "conductance_per_fOhm_m2": 0.5193, "perfect_crystal's_ballistic_conductance_per_fOhm_m2": 1.3, "percent_of_channels_reflected": 60.1, "program's_estimate_of_the_k_sum's_error_in_the_conductance_percent": 0.6}}, "range_across_methods_as_percent_of_their_mean": 3.4, "resistivity_that_one_such_boundary_across_a_line_every_10_nm_would_add_uOhm_cm": {"r²SCAN": 11.4, "PBEsol": 11.2, "LAK": 11.6}, "copper_calculated_likewise": {"boundary": "Σ5 (210)[001] symmetric tilt boundary", "specific_resistance_fOhm_m2": {"r²SCAN": 0.142, "PBEsol": 0.14, "LAK": 0.146}, "this_boundary's_over_that": {"r²SCAN": 8.0, "PBEsol": 8.0, "LAK": 7.9}}, "the_boundary": {"about": "In r²SCAN, for the clean boundary in the periodic bicrystal. A bond joins unlike atoms within 2.64 Å. An atom is disturbed if its neighbours lie, as a root mean square, over a tenth of the shortest bond from their places in either grain.", "lattice_constants_A": [4.232, 4.232, 4.232], "energy_J_m2": 2.505, "excess_volume_A3_per_A2": 0.5, "repeat's_area_A2": 48.2, "the_boundary's_plane_is": "no mirror or glide plane", "disturbed_atoms_per_nm2": 58.1, "net_bonds_missing_per_nm2": 16.6, "shortest_distances_A": {"bicrystal": {"N–N": 2.42, "N–Ti": 1.96, "Ti–Ti": 2.52}, "bulk": {"N–N": 2.99, "N–Ti": 2.12, "Ti–Ti": 2.99}}}, "its_electrons": {"method": "r²SCAN", "percent_reflected_at_0.15_eV_below_the_Fermi_level_at_it_and_0.15_eV_above": [60, 60, 60], "least_and_most_Bader_charge_e": {"between_the_crystals": {"N": [-1.86, -1.65], "Ti": [1.5, 1.9]}, "in_the_lower_crystal": {"N": -1.83, "Ti": 1.83}}}, "structure": {"repeat_in_the_plane_A": [[5.1833, 0.0, 0.0], [1.7278, 9.3044, 0.0]], "lower_crystal": {"fills_the_heights_below_A": 3.373, "vectors_A": [[5.1833, 0.0, 0.0], [1.7278, 9.3044, 0.0], [-2.5917, -1.4438, 0.3929]], "atoms_A": [["Ti", 2.196, 3.019, 2.783], ["N", 2.196, 3.981, 6.32]]}, "atoms_between_A": [["N", 3.059, 4.79, 3.559], ["Ti", 2.199, 0.141, 3.551], ["N", 5.652, 3.343, 3.959], ["Ti", 6.517, 7.996, 3.959], ["N", 3.061, 1.893, 4.362], ["Ti", 3.925, 6.548, 4.365], ["N", 0.469, 0.455, 4.745], ["Ti", 1.331, 5.107, 4.745], ["N", 4.789, 8.318, 5.136], ["Ti", 3.916, 3.666, 5.126], ["N", 2.196, 6.872, 5.528], ["Ti", 1.324, 2.225, 5.53], ["N", 4.789, 5.424, 5.928], ["Ti", 3.925, 0.774, 5.938], ["N", 2.197, 3.98, 6.323], ["Ti", 3.062, 8.637, 6.307], ["Ti", 5.664, 7.184, 6.714], ["N", 4.794, 2.536, 6.717], ["Ti", 3.062, 5.749, 7.084], ["N", 2.197, 1.1, 7.112], ["N", 6.515, 8.964, 7.481], ["Ti", 5.646, 4.305, 7.484], ["N", 3.928, 7.508, 7.886], ["Ti", 3.077, 2.865, 7.904], ["N", 1.319, 6.068, 8.271], ["Ti", 0.482, 1.403, 8.32], ["N", 3.92, 4.616, 8.665], ["Ti", 4.807, 9.277, 8.679], ["Ti", 2.163, 7.841, 9.039], ["N", 1.338, 3.172, 9.077], ["N", 3.936, 1.727, 9.48], ["Ti", 4.755, 6.336, 9.501], ["N", 1.33, 0.316, 9.834], ["Ti", 2.198, 4.983, 9.833], ["N", 5.687, 8.123, 10.269], ["Ti", 4.751, 3.499, 10.301], ["N", 3.051, 6.684, 10.667], ["Ti", 2.233, 2.048, 10.683], ["N", 5.617, 5.264, 11.079], ["Ti", 4.859, 0.707, 11.097], ["Ti", 3.903, 8.461, 11.219], ["N", 3.041, 3.855, 11.252], ["Ti", 1.401, 7.039, 11.757], ["N", 0.539, 2.348, 11.861], ["N", 2.249, 8.721, 12.441], ["Ti", 1.371, 4.052, 12.441], ["Ti", 3.944, 5.337, 12.519], ["N", 3.09, 0.723, 12.526], ["N", 2.988, 3.743, 13.674], ["Ti", 3.824, 8.298, 13.735], ["Ti", 4.662, 0.288, 13.876], ["N", 5.559, 5.092, 13.897], ["Ti", 2.29, 1.889, 14.162], ["N", 3.059, 6.565, 14.271], ["N", 5.572, 8.039, 14.744], ["Ti", 4.635, 3.433, 14.764], ["Ti", 2.126, 4.944, 15.023], ["N", 1.244, 0.232, 15.05], ["N", 3.864, 1.615, 15.403], ["Ti", 4.789, 6.267, 15.42], ["N", 1.261, 3.065, 15.844], ["Ti", 2.112, 7.71, 15.863], ["N", 3.857, 4.521, 16.242], ["Ti", 4.692, 9.218, 16.275], ["Ti", 0.379, 1.288, 16.582], ["N", 1.268, 5.954, 16.661], ["Ti", 2.949, 2.751, 17.01], ["N", 3.86, 7.41, 17.051], ["N", 6.444, 8.855, 17.436], ["Ti", 5.597, 4.2, 17.433], ["Ti", 2.997, 5.624, 17.807], ["N", 2.101, 0.998, 17.826], ["N", 4.712, 2.436, 18.197], ["Ti", 5.593, 7.094, 18.206], ["N", 2.127, 3.879, 18.611], ["Ti", 2.989, 8.538, 18.63], ["Ti", 3.856, 0.67, 19.003], ["N", 4.717, 5.325, 18.996], ["N", 2.127, 6.766, 19.385], ["Ti", 1.27, 2.119, 19.375], ["N", 4.718, 8.212, 19.782], ["Ti", 3.845, 3.559, 19.787], ["N", 0.397, 0.354, 20.179], ["Ti", 1.256, 5.008, 20.18], ["N", 2.988, 1.796, 20.57], ["Ti", 3.85, 6.453, 20.569], ["N", 5.578, 3.239, 20.958], ["Ti", 6.433, 7.892, 20.97], ["N", 2.989, 4.682, 21.354], ["Ti", 2.123, 0.035, 21.358], ["N", 5.581, 6.124, 21.751], ["Ti", 4.718, 1.471, 21.742], ["N", 2.987, 7.572, 22.144], ["Ti", 2.122, 2.919, 22.149]], "upper_crystal": {"fills_the_heights_above_A": 22.337, "vectors_A": [[-5.1833, 0.0, 0.0], [-1.7278, -9.3044, 0.0], [2.5917, 1.4438, 0.3929]], "atoms_A": [["Ti", 4.715, 6.286, 15.46], ["N", 4.715, 5.323, 18.997]]}}, "notes_on_the_results": {"doubts": ["In the transmission's longer slab r²SCAN leaves a force of 0.15 eV/Å on a relaxed atom."]}, "run_times": ["r²SCAN relaxation between two leads, in our DFT code (166 atoms): 303 s on 32 vCPUs (Intel Xeon).", "r²SCAN transmission in our DFT code, in which at least one calculation stopped for want of memory (246 atoms): 1,566 s on 32 vCPUs (Intel Xeon).", "r²SCAN transmission in our DFT code (246 atoms): 147 s on one H100.", "PBEsol transmission in our DFT code, in which at least one calculation stopped for want of memory (246 atoms): 2,305 s on 32 vCPUs (Intel Xeon).", "PBEsol transmission in our DFT code (246 atoms): 149 s on one H100.", "LAK transmission in our DFT code, in which at least one calculation stopped for want of memory: 3,169 s on 32 vCPUs (AMD EPYC 9755).", "LAK transmission in our DFT code (246 atoms): 196 s on one H100."]}